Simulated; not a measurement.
{"formula": "Rb2CaPaTe4", "space_group": "P2/m", "property": "magnetic ordering temperature, exchange couplings and magnons", "method": {"name": "r²SCAN linear response, with a classical Monte Carlo", "program": "The DFT code and UppASD 6.0.2", "known_error": "Our tests had too few crystals with such spins to give its error."}, "notes": ["These values belong to the calculated collinear order, which may well not be the real one, and another order would have others.", "The spins are turned slightly, with all the electrons free to relax, and the energy is mapped on E = −Σ J e·e over pairs of unit vectors, so a positive J favours parallel spins.", "The response is on a k-mesh of 24 points, with 332 empty bands and a smearing of 0.05 eV.", "The Curie–Weiss temperature is much rougher than an ordering temperature, and can have the wrong sign where couplings compete.", "With the same couplings, quantum spins S would have mean-field and Curie–Weiss temperatures (S + 1)/S times as large as these classical ones.", "The remaining notes are on the crystal's structure and ground state.", "Few compounds of Pa have been made, so a missing competing phase is likelier than usual.", "A partly filled 5f shell has several states in r²SCAN, and a calculation can end in one that is up to 0.1 eV per atom above the lowest, with another gap and another ranking of the magnetic orders.", "With moments on an open 5f shell, the gap in r²SCAN+rVV10 was typically one to two thirds of HSE06's in our tests, both without spin–orbit coupling, which may narrow them.", "With spin–orbit coupling a gap in r²SCAN+rVV10 is usually too narrow, so it needn't be nearer the real one than the gap without.", "r²SCAN+rVV10 can choose the wrong magnetic order, or give one to a crystal that really has none."], "caution": "Some of these results are doubtful; see the notes after them.", "structure": {"cell": {"a": 7.907, "b": 4.609, "c": 8.806, "beta": 107.46}, "sites": [["Rb", "1a", 0, 0, 0], ["Rb", "1e", 0.5, 0.5, 0], ["Ca", "1f", 0, 0.5, 0.5], ["Pa", "1g", 0.5, 0, 0.5], ["Te", "2m", 0.2451, 0, 0.7033], ["Te", "2n", 0.2728, 0.5, 0.2959]], "relaxed_in": "r²SCAN+rVV10", "starting_structure": "a calculated one from the Alexandria database"}, "values": {"neel_temperature_K": null}, "ground_state": {"method": "r²SCAN+rVV10", "program": "dft", "energy_above_hull_meV_per_atom": 0, "magnetic_order": "antiferromagnetic"}, "notes_on_the_results": {"notes": ["Because of the f moments of Pa, none of the figures below is given as a value.", "In this calculation it is an insulator. Its spins are Pa 1.01 μB, with what they induce around them. Spin–orbit coupling is left out, and the functional describes the f moments of Pa badly, so what follows may be far from the truth.", "The chief couplings in meV, each with the first atom's number of such neighbours and how their spins lie: Pa–Pa −1.00 (2 at 4.61 Å, half opposed), +0.14 (2 at 7.91 Å, parallel), +0.01 (2 at 8.81 Å, opposed), −0.14 (4 at 9.15 Å, half opposed), −0.16 (2 at 9.22 Å, opposed).", "All of one atom's couplings add up to: Pa +0.56 meV. In such a sum each counts as positive where it favours this order. The model fades them out between 7 and 14 Å, and each sum is of the faded ones, though the chief couplings are given whole. Pairs that the crystal's symmetry relates have different couplings in this order, which no Heisenberg model on a rigid lattice would give. The couplings are therefore averaged, and then add up to: Pa +0.49 meV. In the model, parallel spins lie 1.5 meV per spin above this order, with the structure held.", "Cooled in UppASD, the model ends in another collinear order, 1.0 meV per spin below this order. That gain is 80.4% of the cooled state's energy. In that state the Pa–Pa pairs at 4.61 Å that are parallel in this order have a mean cosine of −1.00, and the Pa–Pa pairs at 9.22 Å that are opposed in this order have a mean cosine of +1.00. That is for the averaged couplings. With those that were calculated, a small turn lowers this order's energy markedly, so a canted state or another order may lie lower.", "In a classical Monte Carlo (UppASD) the cooled state orders at 4.9 K, against 9.7 K in mean field. That state isn't the collinear order that was calculated. Couplings from small turns may not hold so far from the calculated order, so they suggest only that turning some spins would lower it. The Curie–Weiss temperature is −9.3 K for these classical spins.", "In our tests this response put near neighbours' couplings up to about 4 meV too far in favour of the order that it started from. With couplings as weak as these, that can decide whether the order is stable, and raise its temperature and its magnons' energies and speeds.", "The remaining notes are on the crystal's structure and ground state.", "The ground state's moments on protactinium are the spins alone, without the orbital moments that spin–orbit coupling brings. The real moments on protactinium, and their order, may be quite different, or they may vanish.", "The ground state's band edges weren't searched for again with spin–orbit coupling, so its gap with that may be too wide."]}, "run_times": {"this_property": ["r²SCAN single point (32 atoms, 18 k-points, spin-polarised, light settings): 2.1 min on 16 vCPUs (Intel Xeon).", "r²SCAN single point with exchange couplings (32 atoms, 24 k-points, spin-polarised): 15 min on 32 vCPUs (Intel Xeon).", "UppASD, classical Heisenberg Monte Carlo temperature scan with the model's ground state (4 spins and 76 couplings per cell, supercells of some thousands of spins): 38 s on 16 vCPUs (AMD EPYC).", "Together these used 9.0 vCPU-hours."]}}